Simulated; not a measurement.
{"material": "amorphous SiO₂/largely crystalline HfO₂ with an oxide layer of 75% Be and 25% Mg", "family": "dipole layers between amorphous silica and largely crystalline hafnia", "design": {"dopant": "Be", "codopant": "Mg", "share": 25}, "added_cations_1e14_per_cm2": {"Be": 5.44, "Mg": 1.81}, "method": "Learned potentials made this structure. NEP89 quenched the two films, and PET-MAD relaxed them, and then, with every mass set to 25 u, melted the middle of the stack at 5000 K, held it at 3200 K for 4.5 ps, cooled it to 1400 K in 9 ps and then to 100 K, and relaxed it. r²SCAN at 500 eV (PAW, Γ point, dipole correction) then relaxed it for up to 12 steps, towards 0.12 eV/Å. Atoms tagged 0 stayed where the potentials put them, and those tagged 2 moved as one body. The undoped stacks' and crystalline oxides' values were calculated beforehand in the DFT code, with the same PAW files. A threshold shift is the vacuum step of a blank, which is the same stack with a layer of HfO₂, less this stack's.", "check_against_measurements": "This method missed its check: for six elements, differences between mean shifts were 0.32 V off, where 0.25 was allowed and predicting no change gives 0.44. That supports a large change's direction, and not its size. The other quantities are unchecked. No measured shift was compared for Be.", "limits": "There is no silicon channel, gate metal or fixed charge, and the layer was put at the interface by hand. The potentials have no explicit long-range electrostatics. PET-MAD's energies favour large dipoles more than r²SCAN's do, so it probably exaggerates differences between layers. The slab's free faces can set its gap. The melt's height is fixed by an assumed volume for each oxide, which the added thickness mostly repeats.", "note": "This is one small glass. Its step scatters from glass to glass by 0.6 to 1.2 V, depending on the layer, so only the mean of many is a prediction. A state's shares are as the DFT code divides it among the atoms, and another division would give other shares.", "zero_of_the_shifts": "The blank only adds HfO₂ to HfO₂, which should shift nothing, yet its vacuum step lies 0.26 ± 0.05 V from that of the stack with no layer, for an unknown cause. So the zero of these shifts is unsure by about that much, and those from the blank were mostly more negative than the measured ones.", "threshold_shift_of_all_cells_V": {"mean": 0.016, "standard_error": 0.08, "cells": 127, "mean_from_the_stack_with_no_layer": 0.277}, "r2SCAN": {"vacuum_step_hafnia_less_silica_eV": -0.94, "slab_gap_eV": 3.651, "highest_filled_state_shares": {"O": 0.94, "Si": 0.02, "Hf": 0.0, "Be": 0.03, "Mg": 0.0}, "lowest_empty_state_shares": {"O": 0.6, "Si": 0.39, "Hf": 0.0, "Be": 0.0, "Mg": 0.0}, "threshold_shift_V": -0.067, "largest_force_left_eV_per_angstrom": 0.087, "dopants": {"Be": {"effective_coordination_number": 3.07, "oxygen_bond_angstrom": 1.549, "share_of_its_oxygens_on_Si": 0.8, "share_of_its_oxygens_on_Hf": 0.27}, "Mg": {"effective_coordination_number": 4.42, "oxygen_bond_angstrom": 2.054, "share_of_its_oxygens_on_Si": 0.6, "share_of_its_oxygens_on_Hf": 0.4}}, "Si_O_Si_bridges": 38, "oxygens_on_one_Si": 19, "O_O_bonds": 0}, "structure_from_the_learned_potentials": {"cell_angstrom": [10.5, 10.5, 28.0], "elements": "O Si O Si O O O O O O Si O Si O O O O Si O Si O O O Si O O Si O O O O Si Si Si O O Si O Si O O O O O O O Si Si Si O Si O Si Si O Si O O O O Si O Si Si O O O O O O Si O O Hf O O Hf Hf Hf Hf O Hf O O Hf O Hf Hf Hf Hf O Hf O O O Hf O O Hf Hf O O O O O O O O O O O Hf Hf O O O O O Hf O Hf Hf O Hf Hf O O O Hf O O O O O O O Hf O O O O O O O O O Be Be O Mg O Be Mg O Be Be O O Be O", "tags": "0111001110100100101001000110011000001110001100011101000001111011111110112112122221121222211112211221122221221212112122212112111222211211111212111111111111111111", "positions_angstrom": [[3.092, 1.121, 7.78], [7.166, 10.214, 13.048], [5.4, 5.832, 9.908], [8.08, 8.302, 10.796], [2.183, 6.984, 5.989], [3.866, 6.94, 8.03], [1.544, 2.327, 9.595], [9.529, 8.291, 9.988], [3.233, 10.25, 12.217], [9.058, 6.115, 8.698], [4.41, 0.827, 12.554], [5.565, 9.463, 7.622], [1.804, 0.98, 8.746], [0.4, 6.245, 10.759], [3.583, 2.873, 5.966], [0.832, 9.074, 6.628], [10.02, 3.763, 10.212], [8.568, 6.41, 7.188], [2.007, 10.226, 9.715], [7.041, 9.083, 8.184], [3.903, 4.361, 8.263], [7.675, 6.749, 10.962], [1.005, 6.893, 8.301], [4.42, 4.039, 6.749], [9.868, 6.897, 6.299], [6.06, 7.336, 14.67], [0.624, 2.876, 15.074], [9.535, 0.22, 5.62], [8.294, 2.97, 8.249], [6.554, 9.786, 14.504], [5.904, 0.231, 12.172], [8.001, 0.454, 6.152], [0.483, 0.132, 6.354], [3.167, 1.306, 6.175], [6.786, 10.088, 5.414], [8.024, 4.979, 6.565], [1.868, 6.603, 11.392], [4.134, 6.259, 14.035], [6.566, 5.598, 10.988], [7.524, 7.674, 7.43], [7.779, 2.079, 5.974], [0.487, 0.898, 7.801], [7.028, 8.982, 9.767], [9.988, 6.32, 13.946], [7.997, 10.326, 7.682], [5.934, 3.531, 6.956], [3.774, 6.914, 6.385], [8.617, 3.845, 9.57], [0.662, 2.699, 10.884], [2.09, 8.164, 11.577], [7.532, 3.424, 6.898], [6.235, 4.745, 15.08], [3.947, 5.738, 9.136], [5.308, 9.598, 6.025], [4.627, 8.132, 5.674], [0.841, 7.464, 6.777], [4.285, 0.281, 5.608], [10.072, 2.442, 13.974], [7.928, 9.006, 12.215], [8.326, 0.81, 13.229], [9.931, 1.055, 13.039], [4.343, 5.45, 5.921], [10.312, 6.954, 9.464], [5.742, 5.836, 14.052], [7.366, 4.251, 10.434], [1.885, 5.861, 12.855], [1.577, 3.361, 11.984], [2.908, 5.871, 10.357], [10.166, 1.57, 11.482], [1.712, 0.873, 5.543], [10.085, 7.341, 15.157], [2.691, 3.277, 16.985], [3.804, 3.098, 20.579], [6.993, 8.523, 16.186], [5.349, 10.311, 16.591], [9.005, 8.344, 22.533], [1.396, 8.446, 17.162], [10.301, 3.093, 22.162], [2.39, 8.346, 21.061], [5.053, 3.094, 22.163], [6.525, 10.094, 20.771], [6.614, 1.309, 17.319], [4.071, 2.182, 11.796], [9.054, 6.593, 20.576], [9.28, 10.038, 18.47], [9.004, 1.346, 22.533], [10.301, 6.593, 22.161], [10.303, 10.093, 22.162], [7.638, 1.344, 21.058], [1.362, 4.896, 17.19], [2.735, 8.35, 18.93], [4.022, 3.066, 18.463], [2.666, 1.442, 18.899], [9.053, 10.092, 20.576], [3.756, 8.347, 22.537], [6.676, 4.636, 17.021], [1.001, 8.192, 15.146], [3.755, 4.85, 22.537], [2.389, 4.847, 21.062], [3.929, 6.624, 18.495], [0.411, 10.388, 13.393], [0.946, 4.844, 22.584], [3.755, 1.347, 22.536], [9.005, 4.845, 22.534], [1.276, 6.596, 20.772], [7.895, 10.215, 16.997], [9.055, 3.094, 20.575], [6.198, 8.343, 22.581], [10.413, 1.396, 18.72], [6.527, 3.093, 20.773], [7.871, 2.993, 16.965], [5.053, 10.093, 22.162], [1.408, 1.251, 17.292], [7.965, 8.353, 18.921], [6.197, 1.343, 22.584], [1.79, 1.759, 15.26], [1.276, 3.094, 20.774], [1.276, 10.096, 20.773], [7.64, 4.844, 21.058], [5.195, 1.236, 18.75], [2.388, 1.345, 21.062], [9.033, 6.631, 18.406], [0.203, 10.147, 16.977], [7.638, 8.344, 21.058], [4.188, 9.931, 18.349], [0.097, 2.959, 16.682], [3.844, 9.006, 14.678], [3.804, 10.095, 20.578], [5.052, 6.593, 22.162], [6.525, 6.593, 20.771], [3.805, 6.597, 20.577], [7.484, 6.535, 16.996], [10.444, 8.23, 18.567], [0.947, 8.344, 22.585], [6.114, 5.443, 12.521], [7.892, 1.363, 18.954], [9.267, 3.068, 18.469], [5.111, 4.962, 18.252], [7.885, 4.794, 18.884], [0.947, 1.343, 22.586], [10.393, 4.832, 18.536], [6.197, 4.843, 22.584], [5.152, 8.12, 17.906], [5.28, 2.842, 16.768], [4.475, 1.02, 14.214], [3.469, 3.805, 13.726], [2.456, 9.614, 11.022], [3.042, 3.101, 12.411], [2.629, 4.844, 18.942], [2.052, 9.402, 13.705], [1.077, 4.462, 14.979], [3.11, 5.224, 13.599], [3.77, 2.588, 15.19], [10.361, 6.521, 16.636], [0.683, 5.44, 13.776], [4.492, 7.723, 14.472], [2.684, 10.088, 17.052], [2.54, 6.579, 17.003], [4.891, 10.182, 14.969], [8.778, 8.239, 15.416]]}, "structure_after_r2SCAN": {"cell_angstrom": [10.5, 10.5, 28.0], "elements": "O Si O Si O O O O O O Si O Si O O O O Si O Si O O O Si O O Si O O O O Si Si Si O O Si O Si O O O O O O O Si Si Si O Si O Si Si O Si O O O O Si O Si Si O O O O O O Si O O Hf O O Hf Hf Hf Hf O Hf O O Hf O Hf Hf Hf Hf O Hf O O O Hf O O Hf Hf O O O O O O O O O O O Hf Hf O O O O O Hf O Hf Hf O Hf Hf O O O Hf O O O O O O O Hf O O O O O O O O O Be Be O Mg O Be Mg O Be Be O O Be O", "tags": "0111001110100100101001000110011000001110001100011101000001111011111110112112122221121222211112211221122221221212112122212112111222211211111212111111111111111111", "positions_angstrom": [[3.092, 1.121, 7.78], [7.243, 10.227, 12.929], [5.423, 5.85, 9.848], [8.119, 8.303, 10.745], [2.183, 6.984, 5.989], [3.866, 6.94, 8.03], [1.593, 2.357, 9.551], [9.55, 8.313, 9.918], [3.338, 10.244, 12.099], [9.058, 6.115, 8.698], [4.504, 0.835, 12.404], [5.565, 9.463, 7.622], [1.804, 0.98, 8.746], [0.405, 6.275, 10.757], [3.583, 2.873, 5.966], [0.832, 9.074, 6.628], [10.074, 3.81, 10.144], [8.568, 6.41, 7.188], [1.988, 10.21, 9.683], [7.041, 9.083, 8.184], [3.903, 4.361, 8.263], [7.715, 6.755, 10.909], [1.005, 6.893, 8.301], [4.42, 4.039, 6.749], [9.868, 6.897, 6.299], [6.135, 7.336, 14.568], [0.768, 2.861, 14.902], [9.535, 0.22, 5.62], [8.294, 2.97, 8.249], [6.638, 9.774, 14.368], [6.0, 0.239, 12.02], [8.001, 0.454, 6.152], [0.483, 0.132, 6.354], [3.167, 1.306, 6.175], [6.786, 10.088, 5.414], [8.024, 4.979, 6.565], [1.886, 6.63, 11.354], [4.18, 6.261, 14.017], [6.596, 5.617, 10.915], [7.524, 7.674, 7.43], [7.779, 2.079, 5.974], [0.487, 0.898, 7.801], [7.026, 8.978, 9.763], [10.035, 6.266, 13.793], [7.997, 10.326, 7.682], [5.934, 3.531, 6.956], [3.774, 6.914, 6.385], [8.653, 3.874, 9.536], [0.698, 2.74, 10.822], [2.121, 8.186, 11.532], [7.532, 3.424, 6.898], [6.335, 4.734, 14.934], [3.947, 5.738, 9.136], [5.308, 9.598, 6.025], [4.627, 8.132, 5.674], [0.841, 7.464, 6.777], [4.285, 0.281, 5.608], [10.144, 2.438, 13.872], [8.028, 9.004, 12.162], [8.387, 0.838, 13.113], [9.992, 1.063, 12.928], [4.343, 5.45, 5.921], [10.318, 6.957, 9.449], [5.787, 5.844, 13.962], [7.406, 4.272, 10.401], [1.954, 5.873, 12.79], [1.624, 3.375, 11.935], [2.911, 5.866, 10.341], [10.196, 1.604, 11.378], [1.712, 0.873, 5.543], [10.193, 7.31, 14.98], [2.879, 3.266, 16.771], [4.041, 3.08, 20.359], [7.12, 8.501, 16.063], [5.475, 10.346, 16.425], [9.242, 8.326, 22.313], [1.577, 8.434, 16.934], [10.538, 3.075, 21.941], [2.627, 8.328, 20.84], [5.29, 3.076, 21.943], [6.762, 10.076, 20.551], [6.798, 1.307, 17.133], [4.133, 2.182, 11.645], [9.291, 6.575, 20.356], [9.47, 10.03, 18.241], [9.241, 1.328, 22.313], [10.538, 6.575, 21.941], [10.54, 10.075, 21.942], [7.876, 1.326, 20.838], [1.553, 4.888, 17.0], [2.945, 8.338, 18.713], [4.221, 3.068, 18.25], [2.902, 1.404, 18.663], [9.29, 10.075, 20.356], [3.993, 8.329, 22.317], [6.876, 4.62, 16.84], [1.114, 8.154, 14.934], [3.992, 4.832, 22.317], [2.626, 4.829, 20.842], [4.126, 6.625, 18.274], [0.489, 10.404, 13.255], [1.183, 4.826, 22.364], [3.992, 1.329, 22.316], [9.242, 4.827, 22.314], [1.513, 6.578, 20.552], [8.046, 10.206, 16.803], [9.292, 3.076, 20.355], [6.435, 8.325, 22.361], [10.635, 1.376, 18.524], [6.764, 3.075, 20.552], [8.065, 2.976, 16.759], [5.29, 10.075, 21.942], [1.593, 1.227, 17.086], [8.17, 8.337, 18.687], [6.434, 1.326, 22.364], [1.936, 1.75, 15.05], [1.513, 3.076, 20.554], [1.513, 10.078, 20.553], [7.877, 4.826, 20.838], [5.421, 1.244, 18.59], [2.625, 1.327, 20.842], [9.234, 6.609, 18.191], [0.373, 10.138, 16.749], [7.876, 8.326, 20.838], [4.354, 9.96, 18.149], [0.277, 2.94, 16.511], [3.931, 9.023, 14.553], [4.041, 10.077, 20.358], [5.289, 6.575, 21.942], [6.762, 6.575, 20.551], [4.042, 6.579, 20.357], [7.656, 6.505, 16.816], [10.651, 8.214, 18.342], [1.184, 8.326, 22.365], [6.102, 5.475, 12.425], [8.121, 1.345, 18.738], [9.472, 3.046, 18.254], [5.311, 4.959, 18.055], [8.099, 4.768, 18.674], [1.184, 1.325, 22.365], [10.605, 4.811, 18.351], [6.434, 4.825, 22.363], [5.353, 8.117, 17.675], [5.464, 2.832, 16.583], [4.607, 1.029, 14.055], [3.6, 3.826, 13.566], [2.504, 9.615, 10.959], [3.124, 3.11, 12.281], [2.843, 4.836, 18.724], [2.132, 9.4, 13.561], [1.208, 4.448, 14.809], [3.174, 5.232, 13.514], [3.956, 2.614, 15.017], [10.524, 6.483, 16.439], [0.735, 5.393, 13.63], [4.564, 7.729, 14.405], [2.846, 10.07, 16.85], [2.724, 6.57, 16.787], [5.004, 10.184, 14.82], [8.909, 8.218, 15.281]]}, "run_times": ["melt and quench of 2 cells with the learned potential PET-MAD, 64 runs (160 atoms): 1,995 to 9,053 s each on 4 vCPUs (AMD EPYC, Intel Xeon).", "r²SCAN relaxation, 128 runs (160 atoms): 138 to 1,126 s each on 16 vCPUs (AMD EPYC, Intel Xeon).", "HSE06 single point, 4 runs (160 atoms): 583 to 738 s each on 16 vCPUs (Intel Xeon)."]}